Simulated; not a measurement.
{"formula": "Sc2Fe3Cu", "space_group": "P6_3/mmc", "property": "optical response and colour of a metal", "method": {"name": "r²SCAN", "program": "dft", "known_error": "In our tests on 21 metals, its reflectance near 633 nm missed the measured one by 4 percentage points in the median, but by 19 to 28 in copper, TiN and AuAl₂, and in an earlier test by 38 in VN."}, "notes": ["The spectrum is that of independent particles, without local fields or spin–orbit coupling. The free electrons' damping isn't calculated, but taken as 0.1 eV. The transitions between bands are smeared by 0.1 eV, and their lifetimes, which would smooth peaks and dips, are left out.", "A reflectance is a flat surface's at normal incidence, and the colour is that of its mirror reflection in daylight. They and ε are means over polarisations. The film is free-standing and has that mean ε, and the sunlight is AM1.5G. The sphere is far smaller than the wavelength, and a value for a range is a mean over photon energy.", "These are the figures of the magnetic order that is given, and can change much with that order. The plasma energy and colour can be far off if the moments are false.", "The lowest plasmon is taken as the first energy at which ε₁ rises through zero with an ε₂ under 2, or under 5 if that zero is sharp. The strongest peak of energy loss can lie far higher. Over 8 eV ε₁ often grazes zero, so the plasmon can be many eV wide, and another zero could have counted. Its energy hasn't been tested against measurement.", "The remaining notes are on the crystal's structure and ground state.", "r²SCAN puts the magnetic metals Cr, Fe and Co too low in energy beside many of their compounds, so one that has been made can seem unstable, most of all where that element is among its competing phases.", "r²SCAN can give a metal moments that are too large, or that the real one lacks, and can choose the wrong order."], "structure": {"cell": {"a": 4.957, "c": 8.315}, "sites": [["Sc", "4f", "1/3", "2/3", 0.0638], ["Fe", "6h", 0.83, 0.66, 0.25], ["Cu", "2a", 0, 0, 0]], "relaxed_in": "r²SCAN", "starting_structure": "a calculated one from the Alexandria database"}, "values": {"unscreened_plasma_energy_of_free_electrons_eV": 3.25, "least_unscreened_plasma_energy_over_polarisations_eV": 3.16, "polarisation_of_plasmon_and_onset": "none, as they are those of the mean ε", "lowest_plasmon_eV": 14.03, "interband_onset_eV": null, "reflectance_percent": {"450 nm": 53, "550 nm": 52, "633 nm": 56, "650 nm": 56}, "permittivity_at_633_nm": {"ε1": -2.7, "ε2": 19}, "interband_ε2": {"0.5 eV": 81, "0.75 eV": 65, "1 eV": 42, "1.25 eV": 30, "1.5 eV": 25, "2 eV": 18, "3 eV": 14, "5 eV": 7.7}, "plasmonic_quality_−ε1/ε2_at_633_nm": 0.14, "colour_CIELAB": {"L*": 78, "a*": 2, "b*": 0, "C*": 2}, "sunlight_absorbed_by_an_opaque_piece_percent": 39, "daylight_through_a_10_nm_film_percent": 25, "width_of_hyperbolic_range_eV": 0.0, "absorption_of_a_small_sphere_in_water_um2_per_um3": {"400 to 700 nm": 16, "700 to 1350 nm": 5.2}, "mean_interband_ε2_from_800_to_2500_nm": 46}, "ground_state": {"method": "r²SCAN", "program": "dft", "energy_above_hull_meV_per_atom": 66, "magnetic_order": "ferrimagnetic"}, "notes_on_the_results": {"notes": ["The free electrons' plasma energy is 3.25 eV (3.2 across c and 3.4 along c). The mean ε₁ first rises through zero at 8.75 eV, but with an ε₂ of 2.3 that is too damped to count as a plasmon. With such a loss a zero counts only if its width is under a fifth of its energy, and this one's width is 2.72 eV. The lowest zero that is sharp, or has little loss, is the plasmon at 14.03 eV.", "The mean ε₂ of the transitions between bands is already over 1 at 0.3 eV, the lowest energy that is looked at, so no onset is given. A clear window, in which it stays under 1 just above the plasmon, is looked for only where the plasmon lies under 5 eV.", "The absorption of a small sphere of it in water has no strong, clear peak between 0.5 and 5 eV, but rises to 70 μm² per μm³ by 5 eV. The sphere's plasmon needs ε₁ near −3.5 and a small ε₂."]}, "run_times": {"this_property": ["r²SCAN single point with independent-particle optics (12 atoms, 600 k-points, 201 bands, k·p interpolation between the k-points, spin-polarised): 3.3 min on 16 vCPUs (Intel Xeon)."]}}